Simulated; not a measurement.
{"formula": "NbFe4Ga", "space_group": "F-43m", "property": "plasma frequency and Fermi velocity", "method": {"name": "r²SCAN", "program": "The DFT code and BoltzTraP2 26.3.1", "known_error": "In our tests on 28 metals, its plasma frequencies missed the measured ones by 13% in the median and were mostly too high, most of all in the magnets Fe and FeSn, at 1.7 and 2.6 times the measured."}, "notes": ["BoltzTraP2 interpolated the bands from 220 irreducible k-points. The sums over the Fermi surface are at 300 K, without spin–orbit coupling. The plasma frequency is Drude's, unscreened. All electrons are taken to have one mean free path λ, which isn't calculated. Correlations that make electrons heavier are left out.", "These are the figures of the magnetic order that is given, and can change much with that order.", "The remaining notes are on the crystal's structure and ground state.", "r²SCAN puts the magnetic metals Cr, Fe and Co too low in energy beside many of their compounds, so one that has been made can seem unstable, most of all where that element is among its competing phases.", "r²SCAN can give a metal moments that are too large, or that the real one lacks, and can choose the wrong order."], "structure": {"cell": {"a": 6.795}, "sites": [["Nb", "4a", 0, 0, 0], ["Fe", "16e", 0.6245, 0.6245, 0.6245], ["Ga", "4c", 0.25, 0.25, 0.25]], "relaxed_in": "r²SCAN", "starting_structure": "a calculated one from the Alexandria database"}, "values": {"plasma_frequency_eV": 2.71, "rms_fermi_velocity_1e5_m_per_s": 3.0, "resistivity_times_mean_free_path_1e-16_ohm_m2": 21.8, "spin_polarisation_of_current_percent": 21}, "ground_state": {"method": "r²SCAN", "program": "dft", "energy_above_hull_meV_per_atom": 98, "magnetic_order": "ferrimagnetic"}, "notes_on_the_results": {"notes": ["The mean plasma frequency is 2.11 eV for the majority spin and 1.71 eV for the minority spin, which add in squares. In these sums the two spins have 0.24 and 0.16 states per eV and atom, with root-mean-square velocities of 3.02 and 2.97 × 10⁵ m/s. With one relaxation time, the current's spin polarisation is 21%, in favour of the majority spin."]}, "run_times": {"this_property": ["r²SCAN single point with band energies, 2 runs (6 atoms, 10×10×10 k-mesh, spin-polarised): 17 s (bands at 45 k-points) and 23 s (bands at 104 k-points) on 4 vCPUs (AMD EPYC).", "r²SCAN single point with band energies, 3 runs (6 atoms, 10×10×10 k-mesh, spin-polarised): from 11 s (bands at 220 k-points) to 18 s (bands at 320 k-points) on 16 vCPUs (AMD EPYC), summing to 47 s.", "BoltzTraP2, band interpolation and Boltzmann transport, 3 runs (6 atoms, 10 bands): from 5 s (45 irreducible k-points) to 9 s (220 irreducible k-points) on 4 vCPUs (AMD EPYC), summing to 21 s.", "Together these used 17 vCPU-minutes."]}}